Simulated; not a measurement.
{"formula": "Mg3Al2Si3O12", "space_group": "Ia-3d", "property": "the band gap in the modified Becke–Johnson potential, a semilocal stand-in for a hybrid", "method": {"name": "the mBJ potential, starting from the crystal as relaxed in r²SCAN", "program": "VASP 6.6.1", "run_in": "mBJ", "in_general": "Tran and Blaha's potential (2009) is made for gaps. It is self-consistent on the ground state's structure and magnetic order, without spin–orbit coupling. In our tests against measured gaps, it erred by 0.2 eV without bias for 29 common s–p semiconductors, where r²SCAN was 0.55 too low. mBJ averaged 0.7 too low for wide-gap insulators, 0.4 for empty d shells and 1.3 for copper(I). Open d shells can be far off. VASP gives the potential and its levels, and our own scripts find the band edges.", "caveats": ["The authors of mBJ fitted its two parameters to the measured band gaps of 23 solids, and this crystal may have been among them."]}, "values": {"band_gap_in_mBJ_in_eV": 7.51, "excess_of_the_least_direct_gap_over_the_band_gap_in_mBJ_in_eV": 0.08}, "structure": {"cell": {"a": 11.449}, "sites": [["Mg", "24c", 0.125, 0, 0.25], ["Al", "16a", 0, 0, 0], ["Si", "24d", 0.375, 0, 0.25], ["O", "96h", 0.033, 0.5506, 0.3467]], "relaxed_in": "r²SCAN", "starting_structure": "a measured one from the Crystallography Open Database"}, "notes_on_the_results": {"notes": ["Band gap in mBJ, by VASP, on the structure that r²SCAN gave: 7.51 eV, indirect, from H to Γ. The least direct gap is 7.59 eV, at Γ.", "The potential's strength c, which follows from the cell's mean of |∇ρ|/ρ, is 1.43. Becke and Johnson's own potential has c = 1.", "Band gap in r²SCAN itself, by our DFT code in the ground state: 6.04 eV, indirect, from H to Γ."]}, "run_times": {"this_calculation": ["VASP, mBJ ground state and band-edge search (80 atoms, 3×3×3 k-mesh): 48 min on 16 vCPUs (AMD EPYC)."]}}